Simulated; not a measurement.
{"formula": "Sc2AgAu3", "space_group": "P4mm", "property": "plasma frequency and Fermi velocity", "method": {"name": "r²SCAN", "program": "The DFT code and BoltzTraP2 26.3.1", "known_error": "In our tests on 28 metals, its plasma frequencies missed the measured ones by 13% in the median and were mostly too high, most of all in the magnets Fe and FeSn, at 1.7 and 2.6 times the measured."}, "notes": ["BoltzTraP2 interpolated the bands from 440 irreducible k-points. The sums over the Fermi surface are at 300 K, without spin–orbit coupling. The plasma frequency is Drude's, unscreened. All electrons are taken to have one mean free path λ, which isn't calculated. Correlations that make electrons heavier are left out."], "structure": {"cell": {"a": 3.542, "c": 8.785}, "sites": [["Sc", "1a", 0, 0, 0], ["Sc", "1b", 0.5, 0.5, 0.4907], ["Ag", "1a", 0, 0, 0.6667], ["Au", "1a", 0, 0, 0.3397], ["Au", "1b", 0.5, 0.5, 0.1588], ["Au", "1b", 0.5, 0.5, 0.8309]], "relaxed_in": "r²SCAN", "starting_structure": "a calculated one from the Open Quantum Materials Database"}, "values": {"plasma_frequency_eV": 4.24, "rms_fermi_velocity_1e5_m_per_s": 6.3, "resistivity_times_mean_free_path_1e-16_ohm_m2": 18.1, "lowest_plasma_frequency_eV": 3.44, "highest_plasma_frequency_eV": 4.58, "resistivity_times_mean_free_path_along_best_axis_1e-16_ohm_m2": 15.8, "resistivity_times_mean_free_path_along_worst_axis_1e-16_ohm_m2": 25.4}, "ground_state": {"method": "r²SCAN", "program": "dft", "energy_above_hull_meV_per_atom": 0, "magnetic_order": "none"}, "notes_on_the_results": {"notes": ["The plasma frequency is 4.58 eV in the ab plane and 3.44 along c, with a root mean square of 4.24. On their own k-mesh, these sums have 0.32 states per eV and atom at the Fermi level.", "The resistivity times λ is 15.8 × 10⁻¹⁶ Ω m² in the ab plane and 25.4 along c, with a harmonic mean of 18.1."]}, "run_times": {"this_property": ["r²SCAN single point with band energies, 4 runs (6 atoms, 384 k-points): from 16 s (bands at 75 k-points) to 41 s (bands at 320 k-points) on 4 vCPUs (AMD EPYC), summing to 2.1 min.", "r²SCAN single point with band energies (6 atoms, 384 k-points, bands at 440 k-points): 11 s on 16 vCPUs (AMD EPYC).", "BoltzTraP2, band interpolation and Boltzmann transport, 3 runs (6 atoms, 3 bands): from 8 s (75 irreducible k-points) to 9 s (440 irreducible k-points) on 4 vCPUs (AMD EPYC), summing to 26 s.", "Together these used 13 vCPU-minutes."]}}